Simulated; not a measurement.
{"title": "Cl₂ breaking its Cl–Cl bond, on bare Ru(0001)", "sort": "an etchant's dissociation", "process": "chemical etching, by neutral molecules or atoms in a vacuum, with no ions, light or solvent", "equation": "the surface + Cl₂(g) → 2 Cl (each on 3 Ru)", "notation": "A star marks an atom that is bound to the rest of the solid, a dot a dangling bond, and (g) one molecule or atom in the gas.", "surface": "bare Ru(0001).", "molecules": ["Cl₂, chlorine"], "series": [{"series": "A molecule breaks one of its bonds on a bare surface (the surface: bare Ru(0001))", "what_changes": "the etchant", "here": "Cl₂"}, {"series": "A molecule breaks one of its bonds on a bare surface (the etchant: Cl₂)", "what_changes": "the surface and its site", "here": "bare Ru(0001)"}], "method": {"slab": "The slab was cut from the bulk crystal, with 4 atomic layers. The lowest 2 are held at the bulk's places. For this record DFT relaxed all but the 32 held atoms of the slab's 64 (Ru₆₄), in a periodic cell of 10.79 by 10.79 Å at 120° (1.01 nm²) that is 25 Å high.", "dft": "Plane-wave PAW DFT, with a cutoff of 510 eV (around which the plane waves fade out), a 3×3 mesh of k-points shifted from Γ by 0.5 and 0.5 of a step, Gaussian smearing of 0.2 eV and a dipole correction. Each gas is one molecule in a box, at the same cutoff. Structures were converged on r²SCAN+rVV10's own forces, to 0.03 eV/Å unless a doubt says otherwise, by our optimiser, in which a learned potential only chooses the next point. Each energy is then a single point with a search for lower electronic states, magnetic ones included. The values in rev-vdW-DF2 and RPBE are such single points on r²SCAN+rVV10's structures, and not those methods' own minima or saddles. RPBE has no dispersion term, so can put a state that dispersion binds, as it does a large adsorbed molecule, far too high.", "search": "Paths were searched with the potential PET-MAD (PET-MAD-S 1.6, learned from r²SCAN without spin), with D3(BJ) added. From 2 choices of reacting atoms it relaxed 80 poses with the bonds half made, tried to climb from 16 of them to saddles, and drove the bonds from 10 other starts, and found 10 paths, repeats included. The choices were of these sorts: with only Cl drawn to Ru; with Cl drawn to Ru and Cl to Ru. One of the lowest paths was then tried in DFT. A lower path, or another reaction altogether, may exist. Any barrier between the gas and the path's start wasn't searched for in DFT. Beside those counts, a second search from 40 new starts, with another learned potential, offered DFT no further path. The lowest product was sought from poses of the whole gas, and then by 360 relaxations in another learned potential, with the fragments set down at random sites or as in like cases' products. DFT relaxed 3 of the forms that those searches gave. The times that are listed leave out those searches' runs on the potentials.", "zero_point_terms": "They are harmonic, from the vibrations of 3 atoms at and around the reacting bonds, with all the others held.", "warnings": "The optimiser's points go through the program's interface for dynamics, which can warn of a trajectory's energy whenever the search jumps to an unrelated structure. A real change of electronic state at a given structure shows against its single point, and is then listed as a doubt."}, "known_errors": ["This sort of step hasn't been checked against measurements. Where 17 saddles from the same search were set against experiments, mostly for small molecules on silicon and metals, r²SCAN+rVV10's energy from the gas was off by 0.38 eV on average (70% of their mean size), and too low in 16. In a related check of 14 measured bonds of H, O, Cl and I atoms to metals, r²SCAN+rVV10 overbound by a mean 12% (28% in the four with a halogen), where RPBE erred by 5%.", "In a random 44 steps with a whole barrier, a harder search from another seed moved that by a mean 0.04 eV (3%), and lowered no highest saddle by over 0.05 eV, but in two it found only a barrier 0.3 or 0.5 eV (5 or 48%) higher. Of eight with a partial or stray path, it lowered one by 1.05 eV (75% of those barriers' mean). Of 11 with no barrier, it gave a saddle in one. ", "Energies are electronic ones, extrapolated to no smearing, with no zero-point, thermal or entropy terms and no spin–orbit coupling. They hold for this slab and coverage, and the slab's size wasn't varied for this case."], "reacting_bonds": {"mechanism_searched": "One Cl–Cl bond parts. The halves were drawn towards open atoms of the surface, but are free to end anywhere, or to part further.", "site_and_mechanism": "with only Cl drawn to Ru", "bonds_to_break": ["Cl65–Cl66"], "pairs_that_the_search_drew_together": ["Ru49–Cl65"]}, "outcome": "No barrier was found along this path. DFT followed it downhill to the reacted state. It starts 0.25 eV below the reactants apart, with the gas's nearest atom 3.9 Å from one of the surface's.", "values": [{"quantity": "barrier from the path's start to its end", "definition": "No saddle was found, in r²SCAN+rVV10. The other methods didn't test that.", "eV": {"r²SCAN+rVV10": 0.0}}, {"quantity": "reaction energy", "definition": "The energy of the path's end less that of the reactants apart. It's negative where the step releases energy. The product is the minimum in which this path ends, and may not be the lowest.", "eV": {"r²SCAN+rVV10": -5.68, "rev-vdW-DF2": -5.12, "RPBE": -4.09}, "agreement": "The slab's 2 methods with dispersion agree on the sign, and span 0.56 eV, or 10% of r²SCAN+rVV10's value. RPBE, without dispersion, has the same sign as r²SCAN+rVV10.", "zero_point_term_to_add_eV": {"r²SCAN+rVV10": 0.03}}], "notes": ["A separate search over sites and conformers found no product of this equation alone that lies more than 0.05 eV below this path's."], "states": {"about": "All of these are r²SCAN+rVV10's, unless a key names another method. An atom's number is its place in the cell, and a bonded neighbour is any atom within about 1.3 times the sum of the covalent radii, which at a saddle can be a mere contact. Energies count from the surface before the step, with any arriving gas far away. Where a molecule has no bound empty level, its LUMO is a state of its box. A d band's centre is taken from 10 eV below the Fermi level to 5 eV above. The dipole is the whole cell's, and is positive where its positive end is on top.", "in_order": [{"state": "the surface before the step", "is": "a minimum", "bonded_neighbours_Å": {"Ru49": "9 Ru at 2.57 to 2.70"}, "bader_charges_e": {"Ru49": -0.06}, "work_function_eV": 5.15, "d_band_centres_from_the_fermi_level_eV": {"Ru49": -1.65}, "dipole_e_Å": 0.02}, {"state": "the arriving gas", "is": "a molecule of Cl₂", "lengths_Å": {"Cl65–Cl66": 1.99}, "bonded_neighbours_Å": {"Cl65": "Cl66 1.99", "Cl66": "Cl65 1.99"}, "bader_charges_e": {"Cl65": 0.0, "Cl66": 0.0}, "homo_lumo_gap_eV": {"r²SCAN+rVV10": 3.47}}, {"state": "the path's start", "is": "no minimum, but the point from which DFT's free relaxation began, as the potential's search placed it", "energy_eV": -0.25, "lengths_Å": {"Cl65–Cl66": 2.02, "Ru49–Cl65": 3.91}}, {"state": "the path's end", "is": "a minimum", "energy_eV": -5.68, "lengths_Å": {"Cl65–Cl66": 4.1, "Ru49–Cl65": 2.47}, "bonded_neighbours_Å": {"Ru49": "Cl65 2.47, 9 Ru at 2.57 to 2.75", "Cl65": "Ru49 2.47, Ru61 2.47, Ru50 2.48", "Cl66": "Ru52 2.47, Ru63 2.48, Ru64 2.48"}, "bader_charges_e": {"Ru49": 0.09, "Cl65": -0.48, "Cl66": -0.48, "sum over the atoms from the gas": -0.96}, "work_function_eV": 5.04, "dipole_e_Å": 0.07, "other_bonds_since_the_reactants": "Ru50–Cl65, Ru52–Cl66, Ru61–Cl65, Ru63–Cl66 and Ru64–Cl66 formed"}]}, "structures": {"about": "Positions in Å of the reacting groups and the atoms that hold them, with the vacuum along +z. The minima and saddles are r²SCAN+rVV10's. The slab is periodic in its plane, so two bonded atoms may be printed a cell apart.", "the path's start": "Ru49 1.34 0.78 12.31; Ru50 0.00 3.11 12.31; Ru52 2.69 -1.56 12.31; Ru61 -1.35 0.78 12.31; Ru63 1.35 -3.89 12.30; Ru64 0.00 -1.55 12.31; Cl65 0.74 1.04 16.17; Cl66 0.91 0.94 18.19", "the path's end": "Ru49 1.35 0.81 12.31; Ru50 -0.01 3.12 12.33; Ru52 2.70 -1.56 12.31; Ru61 -1.36 0.79 12.32; Ru63 1.35 -3.89 12.32; Ru64 0.00 -1.59 12.29; Cl65 0.00 1.55 14.24; Cl66 1.34 -2.33 14.24"}, "run_times": ["search for the step's paths with the learned potential PET-MAD and D3(BJ) (66 atoms): 526 s on 16 vCPUs (AMD EPYC).", "starts for a second search with the learned potential PET-MAD and D3(BJ) (66 atoms): 233 s on 8 vCPUs (AMD EPYC).", "searches for saddles and their ends with a learned potential, and not DFT (66 atoms): 14 s on one shared H100.", "r²SCAN+rVV10 relaxation, with the learned potential PET-MAD choosing the steps, 4 runs (64 to 66 atoms): 142 to 252 s each on 16 vCPUs (AMD EPYC, AMD EPYC 9755, Intel Xeon 6975P-C, Intel Xeon Platinum 8488C).", "r²SCAN+rVV10 single point, with a search for lower electronic states, 6 runs (64 to 66 atoms): 482 to 1,042 s each on 16 vCPUs (AMD EPYC, AMD EPYC 9755, Intel Xeon, Intel Xeon 6975P-C).", "r²SCAN+rVV10 relaxation of a molecule in the DFT code, with the learned potential PET-MAD choosing the steps (2 atoms): 10 s on 8 vCPUs (AMD EPYC).", "r²SCAN+rVV10 single point of a molecule in the DFT code, with a search for lower electronic states (2 atoms): 13 s on 8 vCPUs (AMD EPYC).", "r²SCAN+rVV10 search for saddles and their ends in the DFT code, with the learned potential PET-MAD choosing the steps (66 atoms): 1,113 s on 16 vCPUs (Intel Xeon).", "rev-vdW-DF2 single point of a molecule in the DFT code, with a search for lower electronic states (2 atoms): 9 s on 8 vCPUs (AMD EPYC).", "RPBE single point of a molecule in the DFT code, with a search for lower electronic states (2 atoms): 5 s on 8 vCPUs (AMD EPYC).", "rev-vdW-DF2 single point, with a search for lower electronic states, 2 runs (64 to 66 atoms): 295 to 302 s each on 16 vCPUs (AMD EPYC).", "RPBE single point, with a search for lower electronic states, 2 runs (64 to 66 atoms): 268 to 368 s each on 16 vCPUs (AMD EPYC).", "r²SCAN+rVV10 force constants by finite differences in the DFT code, 2 runs (64 to 66 atoms): 213 to 585 s each on 16 vCPUs (AMD EPYC).", "r²SCAN+rVV10 force constants by finite differences in the DFT code (2 atoms): 23 s on 8 vCPUs (AMD EPYC)."]}